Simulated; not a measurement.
{"formula": "BaCu(SeO4)2", "space_group": "P-1", "property": "magnetic ordering temperature, exchange couplings and magnons", "method": {"name": "r²SCAN+U (U = 3 eV on Cu) fit to collinear orders' energies, with a classical Monte Carlo", "program": "The DFT code and UppASD 6.0.2", "known_error": "Our tests had too few crystals with such spins to give its error."}, "notes": ["These values belong to the calculated collinear order, which may well not be the real one, and another order would have others.", "The couplings are from the energies of collinear orders, with the relaxed crystal held. 14 runs were made, in cells of up to 24 atoms. The k-meshes have 30 to 40 points.", "Without a U, this fit gave KCuF₃ five times its measured temperature, so with spins on Cu its temperatures may be far too high.", "The model leaves out anisotropy, which can hold a collinear order against a small gain.", "The Curie–Weiss temperature is much rougher than an ordering temperature, and can have the wrong sign where couplings compete.", "A coupling's neighbours are the number of such pairs that an atom of its first site has, on average.", "With the same couplings, quantum spins S would have mean-field and Curie–Weiss temperatures (S + 1)/S times as large as these classical ones.", "With a U the couplings and magnons may still be too strong. Classical spins order too low, which can hide that in the temperature.", "The remaining notes are on the crystal's structure and ground state.", "In our tests on ten oxides and oxychlorides of divalent Cu, the gap in r²SCAN with a U missed measured ones by 0.4 eV on average, and was from 1.0 too narrow to 0.4 too wide.", "r²SCAN+U can choose the wrong magnetic order, or give one to a crystal that really has none.", "With a U, an order of the d orbitals can distort a crystal far more than it really does."], "caution": "Some of these results are doubtful; see the notes after them.", "values": {"curie_temperature_K": null, "mean_field_temperature_K": null, "curie_weiss_temperature_K": 1.5, "model_keeps_the_order": false, "magnon_bandwidth_meV": null, "mean_spins_with_what_they_induce_μB": {"Cu": 1.0}, "chief_couplings": [{"pair": "Cu–Cu", "distance_Å": 4.94, "neighbours": 2, "J_meV": 0.31}, {"pair": "Cu–Cu", "distance_Å": 5.01, "neighbours": 2, "J_meV": -0.01}, {"pair": "Cu–Cu", "distance_Å": 5.1, "neighbours": 2, "J_meV": -0.09}, {"pair": "Cu–Cu", "distance_Å": 8.05, "neighbours": 2, "J_meV": 0.0}, {"pair": "Cu–Cu", "distance_Å": 8.07, "neighbours": 2, "J_meV": 0.0}, {"pair": "Cu–Cu", "distance_Å": 8.33, "neighbours": 2, "J_meV": 0.0}, {"pair": "Cu–Cu", "distance_Å": 9.34, "neighbours": 2, "J_meV": -0.01}]}, "structure": {"cell": {"a": 4.937, "b": 5.008, "c": 8.048, "alpha": 88.13, "beta": 72.35, "gamma": 61.76}, "sites": [["Ba", "1a", 0, 0, 0], ["Cu", "1g", 0, 0.5, 0.5], ["Se", "2i", 0.4988, 0.7442, 0.277], ["O", "2i", 0.1421, 0.7522, 0.3376], ["O", "2i", 0.2258, 0.5429, 0.656], ["O", "2i", 0.3658, 0.3285, 0.9401], ["O", "2i", 0.4645, 0.0757, 0.3245]], "relaxed_in": "r²SCAN+U (U = 3 eV on Cu)", "starting_structure": "a calculated one from the Alexandria database"}, "ground_state": {"method": "r²SCAN+U", "program": "dft", "energy_above_hull_meV_per_atom": 37, "magnetic_order": "ferromagnetic", "kind_of_order_is_decided_in_this_method": false}, "notes_on_the_results": {"notes": ["They are fitted to E = −Σ J e·e over pairs of unit vectors, so a positive J favours parallel spins. There are 7 couplings, out to 9.3 Å, which take in those of longer bonds. The fit has no separate term for 3 bonds within that reach, the shortest at 8.54 Å, so their couplings are either missing or taken in by others. They have as many terms as there are energies, so nothing tests the fit. One of the orders lies 0.22 meV per spin below the calculated order.", "All of one atom's couplings add up to: Cu +0.40 meV.", "Cooled in UppASD, the model ends in another collinear order, 0.22 meV per spin below this order. That gain is 52.3% of the cooled state's energy. In that state the Cu–Cu pairs at 5.01 Å that are parallel in this order have a mean cosine of −1.00, and the Cu–Cu pairs at 5.10 Å that are parallel in this order have a mean cosine of −1.00.", "In a classical Monte Carlo (UppASD) the cooled state orders at 1.6 K, against 3.2 K in mean field. Since that state isn't the collinear order that was calculated, neither of its temperatures is given as a value. In one direction its order has next to no stiffness, since its layers or chains are hardly coupled or since couplings cancel, and a lone layer or chain of such spins never quite orders. So the Monte Carlo's figure is only an estimate: the temperature at which the order spreads across the finite sample that was simulated, or across one of its layers. Whether and where the real crystal orders would depend on its anisotropy and on quantum fluctuations, which are left out.", "The remaining notes are on the crystal's structure and ground state.", "The crystal's relaxation began in space group R-3 with 12 atoms in the primitive cell, and didn't keep that symmetry.", "The magnetic order is undecided, since the lowest states are too close to rank with confidence.", "The gap depends on the order: in r²SCAN+U and on the same k-points, another state, with opposed spins and no net moment, has a gap that is 0.12 eV wider."]}, "run_times": {"this_property": ["r²SCAN+U single point, 14 runs (24 atoms, spin-polarised): from 10 s to 17 s (both of those: 36 k-points) on 16 vCPUs (AMD EPYC), summing to 3.2 min.", "UppASD, classical Heisenberg Monte Carlo temperature scan with the model's ground state (1 spin and 7 couplings per cell, supercells of some thousands of spins): 18 s on 16 vCPUs (Intel Xeon).", "Together these used 57 vCPU-minutes."]}}